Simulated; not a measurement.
{"formula": "LaCuCl4", "space_group": "I4_1/amd", "property": "band gap", "method": {"name": "HSE06, without phonons or spin–orbit coupling, but for the values that name the coupling", "program": "dft"}, "notes": ["HSE06's band edges were sought on its k-mesh, at points where the ground state's bands lie at or near their edges, and where its own levels pointed to a narrower gap. So a place that symmetry doesn't fix is usually taken from those bands, and is only rough.", "The change that spin–orbit coupling makes to the gap is from HSE06 made self-consistent with it.", "Coordinates of k are in the reciprocal axes of the conventional cell.", "The remaining notes are on the crystal's structure and ground state.", "r²SCAN binds monovalent Cu in halides too weakly against divalent Cu and the metal, by 0.3 to 0.5 eV for each Cu atom in our tests against measurement. So it makes the real CuCl, CuBr and CuI unstable, and halides with less Cu too stable."], "structure": {"origin_choice": 2, "cell": {"a": 8.893, "c": 8.12}, "sites": [["La", "4a", 0, 0.75, 0.125], ["Cu", "4b", 0, 0.25, 0.375], ["Cl", "16h", 0, 0.0628, 0.1856]], "relaxed_in": "r²SCAN+rVV10", "starting_structure": "a calculated one from the Alexandria database"}, "values": {"band_gap_eV": 4.22, "gap_type": "indirect", "valence_top_at": "zone-boundary point k = (1, 0, 0)", "conduction_bottom_at": "near k = (0.33, 0.33, 0)", "least_direct_gap_eV": 4.28, "least_direct_gap_at": "near k = (0.14, 0.14, 0)", "band_gap_with_spin_orbit_eV": 4.2, "valence_top_with_spin_orbit_at": "Γ", "least_direct_gap_with_spin_orbit_eV": 4.24}, "ground_state": {"method": "r²SCAN+rVV10", "program": "dft", "energy_above_hull_meV_per_atom": 82, "band_gap_eV": 2.28, "magnetic_order": "none"}, "notes_on_the_results": {"on_the_method": {"known_error": "In our tests on ten ionic halides to which it gave 4 to 6 eV, HSE06 was 1.1 to 2.6 eV narrower than the measured band gap."}}, "run_times": {"this_property": ["HSE06 single point with band energies, 2 runs (12 atoms, 3×3×3 k-mesh): 23 s (bands at 1 k-point) and 28 s (bands at 7 k-points) on 16 vCPUs (Intel Xeon).", "r²SCAN+SOC single point with band energies (12 atoms, 3×3×3 k-mesh, with a search for the band edges over many further k-points): 11 s on 16 vCPUs (Intel Xeon).", "HSE06+SOC single point with band energies (12 atoms, 3×3×3 k-mesh, bands at 3 k-points): 73 s on 32 vCPUs (Intel Xeon).", "r²SCAN single point, 2 runs (12 atoms): 9 s (3×3×3 k-mesh) and 15 s (5×5×5 k-mesh) on 4 vCPUs (Intel Xeon).", "r²SCAN single point with band energies, 2 runs (12 atoms, 3×3×3 k-mesh): 15 s (bands at 18 k-points) and 23 s (bands at 38 k-points) on 4 vCPUs (Intel Xeon).", "Together these used 60 vCPU-minutes."]}}